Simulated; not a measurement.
{"formula": "RbNaIrCl6", "space_group": "P312", "property": "Mössbauer parameters", "of": {"nucleus": "193Ir"}, "method": {"name": "r²SCAN+rVV10", "program": "dft", "known_error": "These runs use the DFT code's usual PAW data, as the ground state did."}, "notes": ["The hyperfine field rests on the calculated magnetic order, leaves out its orbital and dipolar parts, which can be as large, and isn't given as a value. It has hardly been tested at this nucleus, and may be several times off.", "Spin–orbit coupling is left out, which can move the gradients at and beside Ir. In our tests it moved some heavy elements' by next to nothing, and Bi's in Bi₂Se₃ by over half.", "The gradients are those of the magnetic state, whose order, uneven filling of the orbitals or slight distortion can give a site a gradient or an asymmetry that the structure's symmetry forbids.", "The gradient at Ir depends on how its open d shell is filled, which spin–orbit coupling, left out here, can change. In our tests on four salts of Fe with nearly degenerate d orbitals, the splittings were mostly 1.6 to 3 times too large.", "The remaining notes are on the crystal's structure and ground state.", "Without a U, the gap in r²SCAN+rVV10 of a compound with moments on an open d shell can be several times too narrow.", "The magnetic orders were compared without spin–orbit coupling, which is strong on Ir, and can change which is lowest.", "r²SCAN+rVV10 can choose the wrong magnetic order, or give one to a crystal that really has none."], "values": {"sites": {"Ir": {"isomer_shift_mm_per_s": -1.09, "quadrupole_splitting_mm_per_s": 5.67, "Vzz_1e21_V_per_m2": 36.8, "asymmetry": 0.03, "Vzz_axis": "along c", "contact_hyperfine_field_T": null}}}, "structure": {"cell": {"a": 6.722, "c": 6.854}, "sites": [["Rb", "1a", 0, 0, 0], ["Na", "1d", "1/3", "2/3", 0.5], ["Ir", "1f", "2/3", "1/3", 0.5], ["Cl", "6l", 0.387, 0.0473, 0.6961]], "relaxed_in": "r²SCAN+rVV10", "starting_structure": "a calculated one from the Alexandria database"}, "ground_state": {"method": "r²SCAN+rVV10", "program": "dft", "energy_above_hull_meV_per_atom": 82, "magnetic_order": "antiferromagnetic"}, "notes_on_the_results": {"notes": ["The parameters are for atoms at rest. Velocities are for the γ ray of 73 keV. The splitting has the sign of eQVzz, for the ground level's tabulated quadrupole moment Q of +751 mb (Stone, IAEA, INDC(NDS)-0833, 2021).", "At Ir the calculation gives a contact hyperfine field of size 25.7 T.", "By Löwdin's projections in the DFT code, Ir's d orbitals hold 7.35 electrons, and dxy + dx²−y² − (dxz + dyz)/2 − dz² is +0.50, with z along the axis of Vzz. These counts move charge from anions to cations, so they compare only between sites with like neighbours, and to about 0.03 electron. A positive imbalance makes Vzz more positive, but uneven p orbitals, which aren't counted, often outweigh it.", "The isomer shift is against Ir metal, from the density at the nucleus by a straight line that is fitted to the measured shifts of 7 sites. So few sites make the known error itself unsure, and five of them are complex ions, which we calculated in salts of our own choice.", "The remaining notes are on the crystal's structure and ground state.", "We don't give the band gap with spin–orbit coupling, which is in doubt."]}, "run_times": {"this_property": ["r²SCAN+rVV10 single point with electric field gradients (18 atoms, 256 k-points, spin-polarised): 45 s on 16 vCPUs (Intel Xeon).", "r²SCAN+rVV10 single point (18 atoms, 256 k-points, spin-polarised): 4.2 min on 16 vCPUs (Intel Xeon).", "Together these used 79 vCPU-minutes."]}}